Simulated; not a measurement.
{"formula": "CoBO3", "space_group": "R-3c", "property": "point defect", "of": {"defect": "Sm on Co's site"}, "method": {"name": "DD-RSH-CAM supercell at one k-point, with the atoms held where r²SCAN left them after a search in PBEsol, and corrected for its size, with the 4f electrons of Sm held in the core, as many as Sm³⁺ has", "program": "VASP 6.6.1, with our DFT code for the band gap and the permittivities, and pydefect 0.10.1 for the correction", "known_error": "This sort of defect wasn't checked systematically, but donors' levels deeper than 0.1 eV were 0.4 eV from measured ones on average, and anion vacancies' 0.2 eV; any level at which the 4f shell of Sm gains or loses an electron is missing, and so is any charge that needs one."}, "notes": ["VASP then ran DD-RSH-CAM on one of the defect's structures and on the perfect cell, with the atoms held. Those are the states that were stable in r²SCAN or might become so, and the hybrid hasn't tested any other charge. The valence-band top is the perfect cell's highest level, moved by r²SCAN's step from its k-point to the true top, and the gap of 5.1 eV is DD-RSH-CAM's by our DFT code. DD-RSH-CAM's share of exact exchange falls from 100% at short range to 15% at long range, which is the inverse of the crystal's electronic permittivity, and is half way between at 0.3 Å. Where a band edge is made of d levels whose shell isn't full, DD-RSH-CAM's gap can be far too wide: by 1 to 3 eV in the monoxides from MnO to NiO (Liu et al., 2020, J. Phys.: Condens. Matter 32, 015502). In our tests it is 0.7 eV too wide in TiO₂, whose shell is empty, and in LiCoO₂, whose cobalt has no moment, it is 6.5 eV where HSE06 gives 4.2.", "The 4f electrons of Sm are held in the core, so any band edge, level or trapping that they would bring is left out.", "An electron that might trap itself beside it wasn't sought. Only the nearest neighbours are listed, so longer bonds may be left out. The host's Co may turn high-spin beside a defect, which wasn't sought, so lower states may have been missed.", "The remaining notes are on the crystal's structure and ground state.", "The gap in r²SCAN is typically 20 to 30% too narrow, by our tests."], "structure": {"cell": {"a": 4.448, "c": 13.652}, "sites": [["Co", "6b", 0, 0, 0], ["B", "6a", 0, 0, 0.25], ["O", "18e", 0.3086, 0, 0.25]], "relaxed_in": "r²SCAN", "starting_structure": "a calculated one from the Open Quantum Materials Database"}, "values": {"host_band_gap_eV": 5.06, "stable_charges": [0], "transition_levels": []}, "ground_state": {"method": "r²SCAN", "program": "our DFT code", "energy_above_hull_meV_per_atom": 42, "magnetic_order": "none"}, "notes_on_the_results": {"notes": ["Charges from +2 to −2 were calculated, in a supercell of 110 atoms whose images lie 9.5 Å apart. There, at one mean-value k-point, away from Γ, VASP relaxed 14 defect structures with PBEsol, and then, with r²SCAN, the best at each charge that the defect held. A relaxation stops, often at its first step in the second functional, once it is predicted to gain under 4 meV more in the first or 8 meV in the second, and that gain is counted. One that runs out of steps may have up to 50 meV left. The size correction (after Kumagai and Oba) uses a static permittivity of 8.8.", "The defect is neutral at every Fermi level, with no level found in the gap. No positive state was found to be stable in the gap. No negative state was found to be stable in the gap.", "Counting from the valence-band top, the study from r²SCAN's energies, in HSE06's gap of 3.3 eV, has no level in the gap.", "At a charge of 0, it has 6 O at 2.21 Å, where Co had 6 O at 1.92 Å."]}, "run_times": {"this_property": ["Our DFT code, r²SCAN DFPT permittivity and Born charges with their ground state (10 atoms, 320 k-points, further k-points of its own for the field's response): 21 s on 16 vCPUs (Intel Xeon).", "Our DFT code, RPA@r²SCAN dielectric matrix at one q-point with its ground state (10 atoms, 9 k-points, 700 empty bands, 150 eV screening cutoff): 9 s on 4 vCPUs (Intel Xeon).", "Our DFT code, DD-RSH-CAM single point (10 atoms, 200 k-points): 31 s on 16 vCPUs (Intel Xeon).", "Our DFT code, DD-RSH-CAM's screened stand-in single point with band energies (10 atoms, 200 k-points, bands at 2 k-points): 43 s on 16 vCPUs (Intel Xeon).", "Our DFT code, r²SCAN single point (10 atoms, 100 k-points): 5 s on 4 vCPUs (Intel Xeon).", "Our DFT code, HSE06 single point with band energies (10 atoms, 200 k-points, bands at 2 k-points): 50 s on 16 vCPUs (Intel Xeon).", "Our DFT code, r²SCAN single point with band energies (10 atoms, 245 k-points, bands at 4 k-points): 5 s on 4 vCPUs (Intel Xeon).", "Our DFT code, r²SCAN DFPT Γ-point phonons, permittivity and Born charges with their ground state (10 atoms, 320 k-points, further k-points of its own for the field's response): 26 s on 16 vCPUs (Intel Xeon).", "pydefect, finite-size charge corrections, 11 runs: 2 to 3 s each on 4 vCPUs (AMD EPYC), summing to 29 s.", "Its runs, timed or not, include those on the perfect crystal, and the semilocal search for the defect's structures."]}}